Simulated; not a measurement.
{"formula": "K2Pd3S4", "space_group": "Fddd", "property": "large polarons", "method": {"name": "r²SCAN, by Fröhlich's model and Feynman's solution of it, from the band masses, the Born charges and the vibrations at Γ", "program": "dft", "known_error": "In our tests on six simple semiconductors and halides, the electrons' coupling lay within 20% of the value that follows from measurements in five (listed by Devreese, arXiv:cond-mat/0004497) and was half of it in CuCl (whose measured phonon we took from memory), and holes, edges of d or f bands and compounds of Pb, Bi or Po weren't tested."}, "notes": ["Masses are in electron masses, at the polar phonons' energy from each band edge, and α is the Fröhlich coupling. The model leaves out short-range forces, which can trap a carrier whatever its α.", "Here k is in the reciprocal vectors of the cell that is given.", "The remaining notes are on the crystal's structure and ground state.", "The gap in r²SCAN is typically 20 to 30% too narrow, by our tests."], "caution": "Some of these results are doubtful; see the notes after them.", "values": {"electron_frohlich_coupling": 2.33, "electron_polaron_binding_meV": 36, "electron_polaron_mass_m_e": 1.7, "hole_frohlich_coupling": 4.87, "hole_polaron_binding_meV": 80, "hole_polaron_mass_m_e": null, "mean_longitudinal_polar_phonon_meV": 15}, "structure": {"origin_choice": 2, "cell": {"a": 6.12, "b": 10.704, "c": 25.839}, "sites": [["K", "16g", 0.125, 0.125, 0.5467], ["Pd", "8a", 0.125, 0.125, 0.125], ["Pd", "16g", 0.125, 0.125, 0.3742], ["S", "32h", 0.1192, 0.2912, 0.0651]], "relaxed_in": "r²SCAN", "starting_structure": "a calculated one from the Materials Project"}, "ground_state": {"method": "r²SCAN", "program": "dft", "energy_above_hull_meV_per_atom": 0, "magnetic_order": "none"}, "notes_on_the_results": {"notes": ["ε∞ is 6.28 and ε₀ is 11.1, and 1/ε∞ − 1/ε₀, as a mean over directions, is 0.0700. The longitudinal polar modes that screen most lie between 12 and 37 meV. One mean stands for them only roughly.", "Electrons, at a point near k = (0.2, 0.67, 0): the conductivity mass is 0.97, and α uses ⟨√m⟩² = 1.2. Summed over the polar modes, α is 2.33, and with a mean phonon of 15 meV the length √(ħ/2mω) is 14.6 Å. The polaron is bound by 36.0 meV, and its mass is 1.7. With the band's anisotropy, the coupling adds to the polaron's mass, to first order, as α = 2.85 would in a round band. By direction and band, the masses run from about 0.57 to 5.5 or more, so one mass stands for them only roughly.", "Holes, at Γ: the conductivity mass is 4.3, and α uses ⟨√m⟩² = 4.9. Summed over the polar modes, α is 4.87, and with a mean phonon of 15 meV the length √(ħ/2mω) is 7.1 Å. The polaron is bound by 79.7 meV, and its mass is 21. With the band's anisotropy, the coupling adds to the polaron's mass, to first order, as α = 5.85 would in a round band. By direction and band, the masses run from about 2.4 to 17 or more, so one mass stands for them only roughly. The polaron's mass counts as no value, since at so strong a coupling it rises steeply with any error in α, and the carrier may trap itself.", "Each band within 0.12 eV of an edge is calculated out to 0.4 Å⁻¹ from it, and interpolated smoothly between the calculated directions. The conductivity mass is from the carriers' mean squared speed in those bands, by Boltzmann's weights. Their kT is set to two fifths of the phonons' energy, so that a parabolic band's current would be carried at that energy.", "For the coupling and the range of masses, a band is taken as a parabola in each direction, which understates α and the polaron's mass where it flattens further out. Where it doesn't reach the phonons' energy, the parabola is fitted where it comes nearest to that, and is rough. In the coupling, a split-off band counts by its Boltzmann factor at 300 K, or is left out if it's over 0.04 eV away and flat in some direction. A polaron's mass is the conductivity mass times the factor that Feynman's whole solution gives for the ellipsoid that best fits its band.", "With so narrow a calculated gap, ε∞ and a light band's mass can be far off, and the polarons' values with them."]}, "run_times": {"this_property": ["r²SCAN DFPT Γ-point phonons, permittivity and Born charges with their ground state (18 atoms, 75 k-points, further k-points of its own for the field's response): 74 s on 16 vCPUs (AMD EPYC).", "r²SCAN single point with band energies, 2 runs (18 atoms, 30 k-points): 10 s (bands at 56 k-points) and 26 s (bands at 197 k-points) on 16 vCPUs (AMD EPYC).", "r²SCAN single point with band energies, 2 runs (18 atoms, 30 k-points, bands at 1 k-point): 28 to 30 s each on 4 vCPUs (Intel Xeon).", "Together these used 33 vCPU-minutes."]}}